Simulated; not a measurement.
{"formula": "K3Ce2InS6", "space_group": "C2/m", "property": "effective masses", "method": {"name": "r²SCAN+rVV10 without spin–orbit coupling or phonons, as the bare bands' conductivity masses, averaged over each edge's carriers at 300 K", "program": "The DFT code and BoltzTraP2 26.3.1", "known_error": "We have no test on magnets or on bands as narrow as its holes', whose masses depend strongly on the functional, and whose real carriers often hop as small polarons."}, "notes": ["A carrier's mass is the harmonic mean over directions.", "The distance to the next band is the least at one k-point, among the states within 0.1 eV of the edge.", "Spin–orbit coupling on its heavy atoms can change the masses markedly.", "The moments are held in their order, which a real crystal may have lost at 300 K. Another order, even of nearly the same energy, can halve or double a heavy mass.", "Values are capped at 50 mₑ. A heavier mass is only rough, and the interpolation's noise can make it far too light.", "Coordinates of k are in the reciprocal axes of the conventional cell.", "The remaining notes are on the crystal's structure and ground state.", "r²SCAN leaves the 4f electron of trivalent Ce at the Fermi level, which can make an insulator a metal. A partly filled 4f shell has several states in r²SCAN, and a calculation can end in one that is up to 0.1 eV per atom above the lowest.", "Beside the open 4f shell of trivalent Ce, Eu or Yb, the gap in r²SCAN+rVV10 usually opens at the 4f levels, and was 4 to 8 times too narrow in our tests on five oxides.", "r²SCAN+rVV10 can choose the wrong magnetic order, or give one to a crystal that really has none."], "caution": "Some of these results are doubtful; see the notes after them.", "structure": {"cell": {"a": 7.105, "b": 12.311, "c": 7.679, "beta": 108.03}, "sites": [["K", "2a", 0, 0, 0], ["K", "4g", 0, 0.3317, 0], ["Ce", "4h", 0, 0.1665, 0.5], ["In", "2d", 0, 0.5, 0.5], ["S", "4i", 0.2531, 0, 0.707], ["S", "8j", 0.2273, 0.3417, 0.7072]], "relaxed_in": "r²SCAN+rVV10", "starting_structure": "a calculated one from the Alexandria database"}, "values": {"electron_mass_mₑ": 0.94, "electron_masses_by_direction_mₑ": {"along a": 0.63, "along b": 0.65, "normal to the ab plane": 16}, "electron_density_of_states_mass_mₑ": 2.4, "effective_density_of_conduction_states_at_300_K_per_cm3": 9e+19, "conduction_bottom_at": "near k = (0.34, 1, −0.37)", "distance_to_the_next_conduction_band_of_its_spin_eV": 0.64, "hole_mass_mₑ": "over 50", "hole_masses_by_direction_mₑ": {"at 6° from c": "over 50", "along b": "over 50", "at 6° from the normal to the bc plane": "over 50"}, "hole_density_of_states_mass_mₑ": 35, "effective_density_of_valence_states_at_300_K_per_cm3": 5.1e+21, "valence_top_at": "Γ", "distance_to_the_next_valence_band_of_its_spin_eV": 2.08}, "ground_state": {"method": "r²SCAN+rVV10", "program": "dft", "energy_above_hull_meV_per_atom": 44, "magnetic_order": "antiferromagnetic", "kind_of_order_is_decided_in_this_method": false}, "notes_on_the_results": {"notes": ["The valence band comes within 0.02 eV of its top at a point near k = (0.34, 1, −0.37) too.", "Holes, whose edge lies at Γ: 1100 mₑ at 6° from c, 3100 along b and 3200 at 6° from the normal to the bc plane, with a harmonic mean of 1900. Their band comes within 0.02 eV of that edge at a point near k = (0.34, 1, −0.37), where the gap counts as direct. Their density-of-states mass, with all bands and valleys, is 34.8 mₑ. At the edge's own wavevector, the next band of its spin lies 2.08 eV lower. Among the states within 0.1 eV of the edge, that vertical distance is no smaller.", "The gap of these bands, 0.39 eV, is well under HSE06's, 2.55, so their edges may be other states than the real ones, or have other shapes.", "The conduction band may be cerium's 4f, which r²SCAN misplaces.", "The remaining notes are on the crystal's structure and ground state.", "The magnetic order is undecided, since the lowest states are too close to rank with confidence.", "The gap depends on the order: in r²SCAN+rVV10 and on the same k-points, another state, with a net moment of 2.0 μB per formula unit, has a gap that is 0.10 eV narrower."]}, "run_times": {"this_property": ["r²SCAN+rVV10 single point with band energies, 6 runs (12 atoms, 135 k-points, spin-polarised): from 74 s (bands at 1 k-point) to 6.4 min (bands at 293 k-points) on 16 vCPUs (Intel Xeon), summing to 18 min.", "BoltzTraP2, band interpolation and Boltzmann transport (12 atoms, 4 bands, 568 irreducible k-points): 8 s on 4 vCPUs (Intel Xeon).", "Together these used 4.9 vCPU-hours."]}}